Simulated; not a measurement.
{"material": "amorphous InGaZnO₄", "defect": "Co in place of Ga", "method": "These results are calculated by density functional theory, in the hybrid HSE06 unless a key names another functional. The film is modelled by 6 periodic cells, with no surface, which were chosen from 8 for a low energy and a wide gap. First the learned potential PET-MAD-S 1.6 quenched them from the melt at about 60 K/ps, with springs to keep hot anions from pairing. r²SCAN then aged each by keeping whichever of over 100 local disturbances lowered it, and r²SCAN+rVV10 relaxed it to zero stress. Plain r²SCAN then relaxed its atoms once more. Each site is a random Ga atom of a cell. The film only relaxes about the defect, and isn't melted or annealed with it, so an impurity that was there during growth may be bonded otherwise. Our plane-wave PAW DFT code relaxed each charge at fixed volume and spin, first in r²SCAN (500 eV) from distorted starts and from the neighbouring charges' structures, and then in HSE06 (450 eV) from the best of those, at the k-point (¼, ¼, ¼), with Γ too for the band edges. Spin–orbit coupling and zero-point motion are left out. Charged cells have Kumagai and Oba's correction, and vertical levels that of Gake et al., both in our own code, with the film's dielectric constants from perturbation theory in r²SCAN, at Γ in one to three of its cells.", "known_error": "In our tests, mostly on vacancies, H and main-group guests in oxides and nitrides, a site's thermodynamic level in HSE06 moved by 0.05 eV in VASP at the same structures (root mean square), by 0.2 in a cell four times as large, and by 0.2 with 60% more starts, which moved a mean of six sites by 0.1. Most hardly moved, and a few by 1 eV or more. Those starts moved HSE06's vertical levels by 0.4 eV, and formation energies in both HSE06 and r²SCAN by 0.2, apart from two sites in Si₃N₄. Where we compared them, HSE06's gaps of such cells lay from about 1.5 eV under measured ones (SiO₂ and AlN) to about 1 over (Nb₂O₅), so whether a level near an edge is in a real film's gap isn't settled.", "check_against_measurements": "In HSE06, eleven vertical levels in amorphous oxides were 0.9 eV from measured absorption, photoemission and detrapping energies (root mean square), which misses our bar of 0.6, though an absorption also has the attraction that these leave out. The error in a change was 1.2 eV, against 2.1 for predicting none. HSE06's thermodynamic levels in two silicate glasses failed against redox potentials in melts: under 80% of pairs were in order, and changes were worse than predicting none. A melt compensates each charge and these cells don't, and the errors follow the defect's charge, by about 1 eV for each unit.", "definitions": "A level is the Fermi level at which two relaxed charges are equal in energy, whatever barrier lies between them. A vertical level keeps the atoms of its first charge, and has no attraction between electron and hole. Each method's edges are its own highest filled and lowest empty levels of the same cell with nothing added. They can be tail states, and they and the film's own traps can lie on the miscoordinated atoms that a fast quench leaves. U is the level at which a charge gains an electron less that at which it loses one. It is given only at sites where every carrier is on or beside the defect, and the spin on the Co changes in both steps with no bond between anions made or broken, so its mean needn't be the difference of the mean levels. A carrier counts as spread if under about half of it lies in a sphere of 15 atoms' volume. So small a cell can't hold a shallow, hydrogen-like state. A state with no unpaired electron is spin-restricted. Each method has its own state of each charge, which is the lowest that it found, except that one with a spread carrier has to be 0.7 eV lower to count, and one with a carrier trapped elsewhere 0.5 eV. Charges that weren't tried can be lower, as the film itself can trap further carriers. A bond is any contact within 0.45 Å of the covalent radii's sum that no third atom bridges at over 80°. Formation energies have the Fermi level at the method's own valence edge, and exchange atoms with fcc Co and α-Ga. They leave out what the glass itself gained, where undoing the defect shows a gain. If the Co held all the change, its formal valence would be the charge plus 3.", "charges_tried": ["+1", "0", "−1", "−2"], "sites": 6, "levels": [{"charges": "+1/0", "above_valence_edge_in_hse06_ev": {"mean": 0.76, "standard_deviation": 0.2, "sites": 6}, "below_conduction_edge_in_hse06_ev": {"mean": 1.93, "standard_deviation": 0.15, "sites": 6}, "above_valence_edge_by_site_in_hse06_ev": [0.9, 0.84, 0.6, 0.78, 0.46, 1.0], "above_valence_edge_in_r2scan_ev": {"mean": 0.45, "standard_deviation": 0.19, "sites": 6}, "notes_on_hse06": ["At 1 of the 6 sites the spin changes on the atoms beside the Co, and hardly on the Co itself."]}, {"charges": "0/−1", "above_valence_edge_in_hse06_ev": {"mean": 2.2, "standard_deviation": 0.25, "sites": 6}, "below_conduction_edge_in_hse06_ev": {"mean": 0.49, "standard_deviation": 0.18, "sites": 6}, "above_valence_edge_by_site_in_hse06_ev": [2.53, 2.29, 2.13, 2.33, 1.77, 2.16], "above_valence_edge_in_r2scan_ev": {"mean": 1.77, "standard_deviation": 0.35, "sites": 6}}, {"charges": "−1/−2", "above_valence_edge_in_hse06_ev": null, "below_conduction_edge_in_hse06_ev": null, "above_valence_edge_by_site_in_hse06_ev": [null, null, null, null, null, null], "notes_on_hse06": ["At all 6 sites there is no value, as a carrier is spread over the cell at charge −2."]}], "vertical_levels": [{"from_charge": "+1", "to_charge": "0", "above_valence_edge_in_hse06_ev": {"mean": 1.78, "standard_deviation": 0.16, "sites": 6}, "below_conduction_edge_in_hse06_ev": {"mean": 0.91, "standard_deviation": 0.23, "sites": 6}, "above_valence_edge_by_site_in_hse06_ev": [1.62, 1.73, 1.62, 1.94, 2.0, 1.76]}, {"from_charge": "0", "to_charge": "+1", "above_valence_edge_in_hse06_ev": {"mean": 0.08, "standard_deviation": 0.21, "sites": 4}, "below_conduction_edge_in_hse06_ev": {"mean": 2.65, "standard_deviation": 0.21, "sites": 4}, "above_valence_edge_by_site_in_hse06_ev": [0.24, 0.0, null, -0.17, null, 0.26], "notes_on_hse06": ["At 2 of the 6 sites there is no value, as a carrier lay away from the defect, the orbital nearest the gap wasn't the defect's, the changed state wasn't found on it, or a calculation failed. The mean leaves such sites out.", "At 1 of the 6 sites it lies within the valence band."]}, {"from_charge": "0", "to_charge": "−1", "above_valence_edge_in_hse06_ev": {"mean": 3.09, "standard_deviation": 0.27, "sites": 3}, "below_conduction_edge_in_hse06_ev": {"mean": -0.42, "standard_deviation": 0.13, "sites": 3}, "above_valence_edge_by_site_in_hse06_ev": [null, null, 3.17, 3.31, 2.78, null], "notes_on_hse06": ["At 3 of the 6 sites there is no value, as a carrier lay away from the defect, the orbital nearest the gap wasn't the defect's, the changed state wasn't found on it, or a calculation failed. The mean leaves such sites out.", "At 3 of the 6 sites it lies within the conduction band."]}, {"from_charge": "−1", "to_charge": "0", "above_valence_edge_in_hse06_ev": {"mean": 1.12, "standard_deviation": 0.2, "sites": 6}, "below_conduction_edge_in_hse06_ev": {"mean": 1.57, "standard_deviation": 0.12, "sites": 6}, "above_valence_edge_by_site_in_hse06_ev": [1.25, 1.17, 1.12, 1.32, 0.75, 1.11]}], "u_by_charge_in_hse06_ev": {"0": {"mean": 1.46, "standard_deviation": 0.18, "sites": 5}}, "states_in_hse06": [{"charge": "+1", "sites_by_where_its_carriers_lie": {"on or beside the defect": 6}, "sites_where_it_is_the_lowest_of_the_charges_tried_somewhere_in_the_gap": 6, "sites_by_unpaired_electrons": {"1": 2, "5": 2, "3": 2}, "sites_by_element_with_most_spin": {"Co": 6}, "spin_on_the_added_Co_where_the_state_has_unpaired_electrons": {"mean": 2.37, "standard_deviation": 1.08, "sites": 6}, "bonds_of_the_added_Co": {"O": {"mean_number": 4.8, "mean_length_angstrom": 1.85}}, "formation_energy_in_r2scan_ev": {"mean": 1.93, "standard_deviation": 0.4, "sites": 6}}, {"charge": "0", "sites_by_where_its_carriers_lie": {"on or beside the defect": 6}, "sites_where_it_is_the_lowest_of_the_charges_tried_somewhere_in_the_gap": 6, "sites_by_unpaired_electrons": {"4": 4, "0": 2}, "sites_by_element_with_most_spin": {"Co": 4}, "spin_on_the_added_Co_where_the_state_has_unpaired_electrons": {"mean": 3.14, "standard_deviation": 0.02, "sites": 4}, "bonds_of_the_added_Co": {"O": {"mean_number": 4.8, "mean_length_angstrom": 1.9}}, "formation_energy_in_r2scan_ev": {"mean": 2.39, "standard_deviation": 0.29, "sites": 6}}, {"charge": "−1", "sites_by_where_its_carriers_lie": {"on or beside the defect": 6}, "sites_where_it_is_the_lowest_of_the_charges_tried_somewhere_in_the_gap": 6, "sites_by_unpaired_electrons": {"3": 6}, "sites_by_element_with_most_spin": {"Co": 6}, "spin_on_the_added_Co_where_the_state_has_unpaired_electrons": {"mean": 2.7, "standard_deviation": 0.01, "sites": 6}, "bonds_of_the_added_Co": {"O": {"mean_number": 4.5, "mean_length_angstrom": 2.01}}, "formation_energy_in_r2scan_ev": {"mean": 4.15, "standard_deviation": 0.2, "sites": 6}}, {"charge": "−2", "sites_by_where_its_carriers_lie": {"some spread over the cell": 6}, "sites_where_it_is_the_lowest_of_the_charges_tried_somewhere_in_the_gap": 0}], "film": {"cells": 6, "atoms_in_a_cell": {"Ga": 15, "In": 15, "O": 60, "Zn": 15}, "atoms_of_all_its_cells_by_number_of_bonds_in_r2scan": {"Ga": {"4": 48, "5": 37, "6": 5}, "In": {"5": 43, "6": 47}, "O": {"2": 1, "3": 147, "4": 210, "5": 2}, "Zn": {"3": 1, "4": 60, "5": 28, "6": 1}}, "density_in_r2scan_rvv10_g_per_cm3": 6.09, "static_dielectric_constant_in_r2scan": 12.78, "electronic_dielectric_constant_in_r2scan": 4.14, "gap_in_hse06_ev": 2.69, "gap_in_r2scan_ev": 1.5, "cells_found_to_trap_one_hole_stably_with_nothing_added_in_hse06": "6 of 6", "level_of_that_hole_above_valence_edge_in_hse06_ev": {"mean": 0.62, "standard_deviation": 0.11, "sites": 6}, "cells_found_to_trap_one_electron_stably_with_nothing_added_in_hse06": "0 of 6"}, "run_times": ["a batch of r²SCAN relaxations in our DFT code, 90 runs (105 atoms): 16 to 1,308 s each on 16 vCPUs (AMD EPYC, Intel Xeon).", "a batch of r²SCAN single points in our DFT code, 6 runs (105 atoms): 10 to 14 s each on 16 vCPUs (AMD EPYC).", "a batch of HSE06 relaxations in our DFT code, 38 runs (105 atoms): 67 to 2,500 s each on 16 vCPUs (AMD EPYC, Intel Xeon).", "a batch of HSE06 single points in our DFT code, 12 runs (105 atoms): 35 to 1,163 s each on 16 vCPUs (AMD EPYC)."]}